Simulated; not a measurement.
{"formula": "K2LiCaI5", "space_group": "Cmc2_1", "property": "Bader charges", "method": {"name": "r²SCAN+rVV10, with Bader's analysis of the density", "program": "our DFT code", "known_error": "In our tests on over 100 crystals, our DFT code's and VASP's mean charges of an element differed by 0.01 e in the median, and by about 0.3 e at most, in perchlorates, where our DFT code's match a calculation with all the electrons."}, "notes": ["A Bader charge is not an oxidation state: in a salt it's usually smaller, and in an alloy it also counts how the atoms share the space.", "Our own script averages the atoms' charges, and gives any maximum of the density on a bond between two like atoms of a non-metal or metalloid to those atoms.", "The values leave out spin–orbit coupling.", "The remaining notes are on the crystal's structure and ground state.", "The gap of a halide in r²SCAN+rVV10 is typically 25 to 35% too narrow, by our tests.", "With spin–orbit coupling a gap in r²SCAN+rVV10 is usually too narrow, so it needn't be nearer the real one than the gap without."], "values": {"mean_charges_e": {"K": 0.84, "Li": 0.89, "Ca": 1.53, "I": -0.82}, "mean_basin_volumes_Å3": {"K": 23.0, "Li": 4.1, "Ca": 14.7, "I": 55.0}}, "structure": {"cell": {"a": 4.625, "b": 20.062, "c": 14.642}, "sites": [["K", "4a", 0, 0.1081, 0], ["K", "4a", 0, 0.1253, 0.3589], ["Li", "4a", 0, 0.4456, 0.2493], ["Ca", "4a", 0, 0.2041, 0.6596], ["I", "4a", 0, 0.0491, 0.6495], ["I", "4a", 0, 0.2891, 0.0137], ["I", "4a", 0, 0.307, 0.3076], ["I", "4a", 0, 0.3569, 0.6762], ["I", "4a", 0, 0.5034, 0.4126]], "relaxed_in": "r²SCAN+rVV10", "starting_structure": "a calculated one from the Alexandria database"}, "ground_state": {"method": "r²SCAN+rVV10", "program": "our DFT code", "energy_above_hull_meV_per_atom": 1, "magnetic_order": "none"}, "run_times": {"this_property": ["Our DFT code, r²SCAN+rVV10 single point with Bader charges (18 atoms, 81 k-points): 51 s on 16 vCPUs (Intel Xeon)."]}}